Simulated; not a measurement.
{"formula": "C", "space_group": "R-3m", "property": "relaxed structure and formation energy", "method": {"name": "r²SCAN+rVV10", "program": "dft", "known_error": "On layered crystals in our tests, it missed measured formation enthalpies by 0.08 eV per atom and volumes by 1.9% on average."}, "notes": ["A learned potential took the relaxation's first steps, and DFT finished it. No distortion of lower symmetry was looked for, except any that an order of spins or orbitals brings, so the crystal may be unstable against one.", "The hull is built from a list of measured and predicted phases of these elements, in the same method. Most of those were relaxed by a learned potential and then loosely by DFT, which in a few left the potential's cell as it was.", "A label such as C1 counts that element's sites, in the structure's order."], "caution": "Some of these results are doubtful; see the notes after them.", "structure": {"cell": {"a": 2.455, "c": 20.623}, "sites": [["C", "6c", 0, 0, 0.0811], ["C", "6c", 0, 0, 0.2523]], "relaxed_in": "r²SCAN+rVV10", "before_relaxation": {"source": "a calculated one from the Materials Project", "space_group": "R-3m", "cell": {"a": 2.466, "c": 24.848}, "sites": [["C", "6c", 0, 0, 0.0872], ["C", "6c", 0, 0, 0.2461]]}}, "values": {"formation_energy_eV_per_atom": 0.006, "energy_above_hull_meV_per_atom": 6, "cohesive_energy_eV_per_atom": 7.7, "band_gap_eV": 0.0, "states_at_fermi_level_per_eV_per_atom": 0.011, "unenhanced_sommerfeld_coefficient_mJ_per_K2_per_mol_of_atoms": 0.03, "density_g_per_cm3": 2.22, "volume_Å3_per_atom": 8.97, "magnetic_order": "none", "dimensions_of_bonding": 2, "is_polar": false, "nearest_neighbours_Å": {"C–C": 1.42}, "neighbours": {"C1": "3 C at 1.42 Å", "C2": "3 C at 1.42 Å"}}, "measured": ["Measured on C (graphite, P63/mmc): Sommerfeld coefficient 0.0138 mJ/(K²·mol of atoms) (single crystal, natural crystal, measured down to 0.4 K, low-temperature calorimetry).", "Measured on C (graphite, P63/mmc): Sommerfeld coefficient 0.014 mJ/(K²·mol of atoms).", "Measured on C (diamond, Fd-3m): band gap 5.3 eV (0 K).", "Measured on C (phase not stated): band gap 5.3 eV.", "Measured on C (diamond, Fd-3m): band gap 5.5 eV.", "Measured on C (phase not stated): cohesive energy 715 kJ/mol (standard atomisation enthalpy).", "Measured on C (diamond, Fd-3m): cohesive energy 171 kcal/mol (heat of sublimation).", "Measured on C (phase not stated): cohesive energy 7.4 eV per atom (sublimation energy).", "Measured on C (phase not stated): density 3.5 g/cm³ (293 K, higher of two allotrope values).", "Measured on C (phase not stated): density 3.52 g/cm³ (denser of two forms listed).", "Measured on C (graphite, P63/mmc): density 2.26 g/cm³ (298 K).", "Measured on C (diamond, Fd-3m): formation enthalpy 1.9 kJ/mol (298 K, calorimetry).", "Measured on C (diamond, Fd-3m): formation enthalpy 1.9 kJ/mol, or 0.0197 eV/atom (from graphite).", "Measured on C (diamond, Fd-3m): formation enthalpy 1.9 kJ/mol.", "Measured on C (Fd-3m): volume 5.67 Å³/atom (diffraction).", "Measured on C (Fd-3m): volume 5.67 Å³/atom (313 K, diffraction)."], "notes_on_the_results": {"notes": ["The states at the Fermi level are averaged over about 0.1 eV. The mesh of k-points doesn't resolve so few, so they and the Sommerfeld coefficient are only rough.", "The crystal's relaxation moved far from the starting structure.", "The strongest bonds, judged by their lengths, form layers, and the shortest contact between those is C–C at 3.34 Å.", "The formation energy is relative to graphite.", "Another structure of this formula, a measured one (COD 1200018) in space group R-3m too but with its atoms arranged differently, lies 6 meV per atom below the crystal. That structure has a formation energy of 0.000 eV per atom and 8.7 Å³ per atom, and is listed with 2 atoms in its primitive cell. On its own mesh of k-points, that structure's gap is 0.5 eV in r²SCAN+rVV10 (a full calculation, which looks between those k-points, may find it up to 1 eV narrower, or closed).", "No moments survive from a start with parallel spins.", "It has no gap, as the valence and conduction bands overlap, by at least 0.05 eV.", "Its bands, in r²SCAN+rVV10, touch or overlap only slightly, and that functional can close a real gap."]}, "run_times": {"relaxation_and_ground_state": ["r²SCAN+rVV10 single point (4 atoms, 256 k-points, spin-polarised): 10 s on 4 vCPUs (Intel Xeon).", "r²SCAN+rVV10 relaxation, 3 runs (4 atoms): from 15 s (1,323 k-points, 7 steps) to 30 s (432 k-points, 12 steps) on 4 vCPUs, summing to 65 s.", "r²SCAN+rVV10 single point with band energies, 4 runs (4 atoms, 722 k-points): from 3 s (bands at 10 k-points) to 7 s (bands at 60 k-points) on 4 vCPUs, summing to 22 s.", "r²SCAN+rVV10 single point with band energies (4 atoms, 722 k-points, bands at 1,918 k-points): 6 s on 16 vCPUs (AMD EPYC).", "Together these used 8.1 vCPU-minutes."]}}